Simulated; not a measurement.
{"series": "Core levels of the products of the adsorption of SiI4 on bare oxides", "what_changes": "the oxide", "about": "These values are gathered from the members' own records, and the series may have further members that aren't given here. A pair of members is compared in the methods that have both. The methods disagree on it if two put it in opposite orders, each by more than any stated margin, and it's otherwise too close to tell if one is within that margin. Signs are counted likewise. A percentage is null where the mean size is within the margin. Agreement between methods doesn't show that they're right.", "quantities": [{"quantity": "Si 2p3/2 binding energy from the clean face's vacuum level, in eV", "methods_and_checks": ["Plane-wave PAW DFT in VASP 6.6.1, as the difference of total energies with and without a core hole, corrected on a surface for the hole's periodic images. Each functional takes the same structure, which r²SCAN+rVV10 in our DFT code relaxed, mostly from a learned potential's proposal. Each element's binding energies are tied to one measured line, so the functionals' agreement on their size shows little, and it's their changes between members that test them. The runs have a frozen core, and on our test molecules r²SCAN's 2p shifts of Al, Si, P and S were on average 6 to 7% larger than all-electron PySCF's, by up to 0.6 eV, and some metals' were off by as large a share or more. A small shift whose initial- and final-state parts nearly cancel can be off by a larger one. A member with unlike atoms of an element gives the sort that its note names. Unless the quantity names an element, that atom can be of another element from one member to the next, as the one that binds comes first. Outside metals each face has its own zero, its vacuum level, so a change of binding energy between faces includes that of their potentials, and spectra wouldn't show it as it stands. Members can differ in their site and coverage, and their own records have the known errors."], "members": [{"member": "bare α-Al₂O₃(0001)", "note": "2p3/2 of Si in I3Si, bonded to 3 I, and to O of the surface; its sort is unchecked against measurements", "r²SCAN": 107.84, "HSE06": 108.0, "PBEsol": 107.7}, {"member": "bare monoclinic HfO₂(-111)", "note": "2p3/2 of Si in I3Si, bonded to 3 I, and to O of the surface; its sort is unchecked against measurements", "r²SCAN": 108.1, "HSE06": 108.23, "PBEsol": 107.97}], "agreement": {"margin": 0.1, "all methods": {"on_each_member's_sign": {"agree": 2, "disagree": 0}, "on_each_pair's_order": {"agree": 1, "disagree": 0}}, "HSE06 against r²SCAN": {"on_each_member's_sign": {"agree": 2, "disagree": 0}, "on_each_pair's_order": {"agree": 1, "disagree": 0}, "mean_difference": 0.145, "mean_absolute_difference_as_percent_of_the_mean_size": 0.1, "mean_absolute_difference_in_changes_between_members_as_percent_of_their_mean_size": 11.5}, "PBEsol against r²SCAN": {"on_each_member's_sign": {"agree": 2, "disagree": 0}, "on_each_pair's_order": {"agree": 1, "disagree": 0}, "mean_difference": -0.135, "mean_absolute_difference_as_percent_of_the_mean_size": 0.1, "mean_absolute_difference_in_changes_between_members_as_percent_of_their_mean_size": 3.8}}}, {"quantity": "shift from free SiI4's Si bonded to 4 I, in eV", "methods_and_checks": ["Plane-wave PAW DFT in VASP 6.6.1, as the difference of total energies with and without a core hole, corrected on a surface for the hole's periodic images. Each functional takes the same structure, which r²SCAN+rVV10 in our DFT code relaxed, mostly from a learned potential's proposal. Each element's binding energies are tied to one measured line, so the functionals' agreement on their size shows little, and it's their changes between members that test them. The runs have a frozen core, and on our test molecules r²SCAN's 2p shifts of Al, Si, P and S were on average 6 to 7% larger than all-electron PySCF's, by up to 0.6 eV, and some metals' were off by as large a share or more. A small shift whose initial- and final-state parts nearly cancel can be off by a larger one. A member with unlike atoms of an element gives the sort that its note names. Unless the quantity names an element, that atom can be of another element from one member to the next, as the one that binds comes first. Outside metals each face has its own zero, its vacuum level, so a change of binding energy between faces includes that of their potentials, and spectra wouldn't show it as it stands. Members can differ in their site and coverage, and their own records have the known errors."], "members": [{"member": "bare α-Al₂O₃(0001)", "note": "2p3/2 of Si in I3Si, bonded to 3 I, and to O of the surface; counted from free SiI4's Si bonded to 4 I; its sort is unchecked against measurements", "r²SCAN": -0.95, "HSE06": -0.9, "PBEsol": -1.01}, {"member": "bare monoclinic HfO₂(-111)", "note": "2p3/2 of Si in I3Si, bonded to 3 I, and to O of the surface; counted from free SiI4's Si bonded to 4 I; its sort is unchecked against measurements", "r²SCAN": -0.69, "HSE06": -0.67, "PBEsol": -0.74}], "agreement": {"margin": 0.1, "all methods": {"on_each_member's_sign": {"agree": 2, "disagree": 0}, "on_each_pair's_order": {"agree": 1, "disagree": 0}}, "HSE06 against r²SCAN": {"on_each_member's_sign": {"agree": 2, "disagree": 0}, "on_each_pair's_order": {"agree": 1, "disagree": 0}, "mean_difference": 0.035, "mean_absolute_difference_as_percent_of_the_mean_size": 4.3, "mean_absolute_difference_in_changes_between_members_as_percent_of_their_mean_size": 11.5}, "PBEsol against r²SCAN": {"on_each_member's_sign": {"agree": 2, "disagree": 0}, "on_each_pair's_order": {"agree": 1, "disagree": 0}, "mean_difference": -0.055, "mean_absolute_difference_as_percent_of_the_mean_size": 6.7, "mean_absolute_difference_in_changes_between_members_as_percent_of_their_mean_size": 3.8}}}, {"quantity": "I 3d5/2 binding energy from the clean face's vacuum level, in eV", "methods_and_checks": ["Plane-wave PAW DFT in VASP 6.6.1, as the difference of total energies with and without a core hole, corrected on a surface for the hole's periodic images. Each functional takes the same structure, which r²SCAN+rVV10 in our DFT code relaxed, mostly from a learned potential's proposal. Each element's binding energies are tied to one measured line, so the functionals' agreement on their size shows little, and it's their changes between members that test them. The runs have a frozen core, and on our test molecules r²SCAN's 2p shifts of Al, Si, P and S were on average 6 to 7% larger than all-electron PySCF's, by up to 0.6 eV, and some metals' were off by as large a share or more. A small shift whose initial- and final-state parts nearly cancel can be off by a larger one. A member with unlike atoms of an element gives the sort that its note names. Unless the quantity names an element, that atom can be of another element from one member to the next, as the one that binds comes first. Outside metals each face has its own zero, its vacuum level, so a change of binding energy between faces includes that of their potentials, and spectra wouldn't show it as it stands. Members can differ in their site and coverage, and their own records have the known errors."], "members": [{"member": "bare α-Al₂O₃(0001)", "note": "3d5/2 of I in I3Si, bonded to Si, and to Al of the surface; its sort is unchecked against measurements", "r²SCAN": 625.98, "HSE06": 626.01, "PBEsol": 625.94}, {"member": "bare monoclinic HfO₂(-111)", "note": "3d5/2 of I, bonded to 2 Hf of the surface; its sort is unchecked against measurements", "r²SCAN": 623.95, "HSE06": 623.97, "PBEsol": 624.04}], "agreement": {"margin": 0.1, "all methods": {"on_each_member's_sign": {"agree": 2, "disagree": 0}, "on_each_pair's_order": {"agree": 1, "disagree": 0}}, "HSE06 against r²SCAN": {"on_each_member's_sign": {"agree": 2, "disagree": 0}, "on_each_pair's_order": {"agree": 1, "disagree": 0}, "mean_difference": 0.025, "mean_absolute_difference_as_percent_of_the_mean_size": 0.0, "mean_absolute_difference_in_changes_between_members_as_percent_of_their_mean_size": 0.5}, "PBEsol against r²SCAN": {"on_each_member's_sign": {"agree": 2, "disagree": 0}, "on_each_pair's_order": {"agree": 1, "disagree": 0}, "mean_difference": 0.025, "mean_absolute_difference_as_percent_of_the_mean_size": 0.0, "mean_absolute_difference_in_changes_between_members_as_percent_of_their_mean_size": 6.4}}}, {"quantity": "shift from free SiI4's I bonded to Si, in eV", "methods_and_checks": ["Plane-wave PAW DFT in VASP 6.6.1, as the difference of total energies with and without a core hole, corrected on a surface for the hole's periodic images. Each functional takes the same structure, which r²SCAN+rVV10 in our DFT code relaxed, mostly from a learned potential's proposal. Each element's binding energies are tied to one measured line, so the functionals' agreement on their size shows little, and it's their changes between members that test them. The runs have a frozen core, and on our test molecules r²SCAN's 2p shifts of Al, Si, P and S were on average 6 to 7% larger than all-electron PySCF's, by up to 0.6 eV, and some metals' were off by as large a share or more. A small shift whose initial- and final-state parts nearly cancel can be off by a larger one. A member with unlike atoms of an element gives the sort that its note names. Unless the quantity names an element, that atom can be of another element from one member to the next, as the one that binds comes first. Outside metals each face has its own zero, its vacuum level, so a change of binding energy between faces includes that of their potentials, and spectra wouldn't show it as it stands. Members can differ in their site and coverage, and their own records have the known errors."], "members": [{"member": "bare α-Al₂O₃(0001)", "note": "3d5/2 of I in I3Si, bonded to Si, and to Al of the surface; counted from free SiI4's I bonded to Si; its sort is unchecked against measurements", "r²SCAN": -0.53, "HSE06": -0.52, "PBEsol": -0.57}, {"member": "bare monoclinic HfO₂(-111)", "note": "3d5/2 of I, bonded to 2 Hf of the surface; counted from free SiI4's I bonded to Si; its sort is unchecked against measurements", "r²SCAN": -2.56, "HSE06": -2.57, "PBEsol": -2.47}], "agreement": {"margin": 0.1, "all methods": {"on_each_member's_sign": {"agree": 2, "disagree": 0}, "on_each_pair's_order": {"agree": 1, "disagree": 0}}, "HSE06 against r²SCAN": {"on_each_member's_sign": {"agree": 2, "disagree": 0}, "on_each_pair's_order": {"agree": 1, "disagree": 0}, "mean_difference": 0.0, "mean_absolute_difference_as_percent_of_the_mean_size": 0.6, "mean_absolute_difference_in_changes_between_members_as_percent_of_their_mean_size": 1.0}, "PBEsol against r²SCAN": {"on_each_member's_sign": {"agree": 2, "disagree": 0}, "on_each_pair's_order": {"agree": 1, "disagree": 0}, "mean_difference": 0.025, "mean_absolute_difference_as_percent_of_the_mean_size": 4.2, "mean_absolute_difference_in_changes_between_members_as_percent_of_their_mean_size": 6.4}}}, {"quantity": "shift from the substrate's own line, of a surface atom that the species has changed, in eV", "methods_and_checks": ["Plane-wave PAW DFT in VASP 6.6.1, as the difference of total energies with and without a core hole, corrected on a surface for the hole's periodic images. Each functional takes the same structure, which r²SCAN+rVV10 in our DFT code relaxed, mostly from a learned potential's proposal. Each element's binding energies are tied to one measured line, so the functionals' agreement on their size shows little, and it's their changes between members that test them. The runs have a frozen core, and on our test molecules r²SCAN's 2p shifts of Al, Si, P and S were on average 6 to 7% larger than all-electron PySCF's, by up to 0.6 eV, and some metals' were off by as large a share or more. A small shift whose initial- and final-state parts nearly cancel can be off by a larger one. A member with unlike atoms of an element gives the sort that its note names. Unless the quantity names an element, that atom can be of another element from one member to the next, as the one that binds comes first. Outside metals each face has its own zero, its vacuum level, so a change of binding energy between faces includes that of their potentials, and spectra wouldn't show it as it stands. Members can differ in their site and coverage, and their own records have the known errors."], "members": [{"member": "bare α-Al₂O₃(0001)", "note": "1s of surface O bonded to Al, and to Si of the species; its sort is unchecked against measurements", "r²SCAN": 1.08, "HSE06": 1.11, "PBEsol": 1.02}, {"member": "bare monoclinic HfO₂(-111)", "note": "4f7/2 of surface Hf bonded to 6 O, and to I of the species; its sort is unchecked against measurements", "r²SCAN": -0.07, "HSE06": -0.06, "PBEsol": -0.08}], "agreement": {"margin": 0.1, "all methods": {"on_each_member's_sign": {"agree": 1, "disagree": 0, "too_close_to_tell": 1}, "on_each_pair's_order": {"agree": 1, "disagree": 0}}, "HSE06 against r²SCAN": {"on_each_member's_sign": {"agree": 1, "disagree": 0, "too_close_to_tell": 1}, "on_each_pair's_order": {"agree": 1, "disagree": 0}, "mean_difference": 0.02, "mean_absolute_difference_as_percent_of_the_mean_size": 3.5, "mean_absolute_difference_in_changes_between_members_as_percent_of_their_mean_size": 1.7}, "PBEsol against r²SCAN": {"on_each_member's_sign": {"agree": 1, "disagree": 0, "too_close_to_tell": 1}, "on_each_pair's_order": {"agree": 1, "disagree": 0}, "mean_difference": -0.035, "mean_absolute_difference_as_percent_of_the_mean_size": 6.1, "mean_absolute_difference_in_changes_between_members_as_percent_of_their_mean_size": 4.3}}}]}